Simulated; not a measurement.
{"guest": "O", "face": "Pt(111)", "about": "O in place of Pt, from the face inwards. That bears on whether it gathers at the face of a growing film of Pt, or is buried in it.", "method": "Plane-wave PAW DFT in VASP 6.6.1, with its usual datasets at 450 eV. rev-vdW-DF2 made the structures, from the proposals of the learned potential PET-MAD. RPBE, BEEF-vdW and r²SCAN+rVV10 are single points on those, with all lengths scaled to each one's own lattice. The face is an ideal one, in a small cell with no other defect, and energies are electronic unless they say otherwise. The slab is Pt42, 11.4 Å thick with its lowest 14 atoms held, in a cell of 0.47 nm² by 24.9 Å. Its k-mesh is 3×3 for structures and 5×5 for energies, which are extrapolated from a Gaussian smearing of 0.2 eV, and have a dipole correction. The slab's runs have no spin, and each state was tested for a magnet from one start in rev-vdW-DF2. Against rev-vdW-DF2's, lengths are +1.0% in RPBE, +1.1% in BEEF-vdW, -0.4% in r²SCAN+rVV10. The guest is counted from H2O less H2, in the gas, and the atom that it replaces from solid Pt.", "search": "One Pt atom was replaced in each of 3 of its planes. At each site, PET-MAD relaxed 32 starts up to 1.5 Å off the site, and DFT the lowest one or two that stayed within 2.4 Å of it and left the other atoms on theirs. Any structure in which whole planes of the film had slid was set aside, even if lower, since these values are for the unfaulted film. The guest may be lower between the atoms, on top of the face, or where a neighbour has filled the site, none of which is sought here, and nor is any barrier.", "known_errors": ["Our check against measurements, mostly quoted ones, had only lone atoms in pure metals, with no halogen and only two on a lattice site. It added the interstitials' zero-point energies. For the deepest H's energy against the enthalpy of solution in the bulk, in 14 cases (H), rev-vdW-DF2 was off by a mean 0.11 eV (24% of their mean size), and by 21% in the changes between them, which met our mark. The first figure is 42% in RPBE, 52% in BEEF-vdW and 23% in r²SCAN+rVV10. For the face's state against the deepest, beside the enthalpy of segregation, in 15 cases (C, S, Si and H), rev-vdW-DF2 was off by a mean 0.29 eV (23% of their mean size), and by 56% in the changes between them, which missed our mark. The first figure is 25% in RPBE, 25% in BEEF-vdW and 30% in r²SCAN+rVV10. Those on a lattice site were off by 0.70 eV (50%) and 0.75 eV (79%), against measurements that we had marked beforehand as weak.", "In random samples, the differences between a case's states and tops moved by a mean 0.01 eV (1% of their mean size) and at most 0.10 eV, in 174 cases, with two more k-points each way in rev-vdW-DF2. Lone atoms' formation energies then moved by a mean 0.01 eV (1% of their mean size) and at most 0.14 eV, in 171 cases. The Bader charges' grid wasn't tested.", "Our DFT code, a second code with its own datasets, differed on the energies between states and tops by a mean 0.02 eV (1% of their mean size) and at most 0.14 eV, in 122 cases, and in r²SCAN+rVV10 by a mean 0.02 eV (1% of their mean size) and at most 0.15 eV, in 122 cases. It didn't repeat the formation energies.", "On lattice sites, a larger slab moved those differences in rev-vdW-DF2 by a mean 0.11 eV (13% of their mean size) and at most 0.53 eV, in 18 cases, and the formation energies by a mean 0.09 eV (5% of their mean size) and at most 0.59 eV, in 20 cases.", "Between the atoms, a larger slab moved those differences in rev-vdW-DF2 by a mean 0.08 eV (4% of their mean size) and at most 0.37 eV, in 9 cases, and the formation energies by a mean 0.05 eV (4% of their mean size) and at most 0.20 eV, in 9 cases.", "With three times the starts, on the same potential, 1 of 119 states and 1 of 15 tops were new or over 0.05 eV lower."], "sites": [{"site_under_the_outermost_atoms_Å": 0.0, "the_guest_lies": "beside or over the vacancy, rather than in it", "formation_energy_eV": {"rev-vdW-DF2": 2.08, "RPBE": 2.21, "BEEF-vdW": 2.07, "r²SCAN+rVV10": 2.15, "range": "0.14 eV, 7% of their mean size", "signs": "agree"}, "energy_over_that_at_4.6_Å_eV": {"rev-vdW-DF2": -1.38, "RPBE": -1.39, "BEEF-vdW": -1.38, "r²SCAN+rVV10": -1.2, "range": "0.19 eV, 14% of their mean size", "signs": "agree"}, "in_rev-vdW-DF2": {"move_off_the_site_Å": 2.06, "height_over_the_clean_face's_outermost_atoms_Å": 1.09, "nearest_neighbours_Å": {"Pt": [1.93, 1.93]}, "bader_charge_e": -0.62, "largest_move_of_a_film_atom_Å": 0.14, "it_and_its_neighbours_Å": "O 0.00 0.00 1.09; Pt -1.54 0.48 0.03; Pt 0.74 -1.47 0.07"}}, {"site_under_the_outermost_atoms_Å": 2.3, "the_guest_lies": "beside or over the vacancy, rather than in it", "formation_energy_eV": {"rev-vdW-DF2": 3.37, "RPBE": 3.5, "BEEF-vdW": 3.35, "r²SCAN+rVV10": 3.26, "range": "0.24 eV, 7% of their mean size", "signs": "agree"}, "energy_over_that_at_4.6_Å_eV": {"rev-vdW-DF2": -0.1, "RPBE": -0.1, "BEEF-vdW": -0.1, "r²SCAN+rVV10": -0.09, "range": "0.01 eV, of values near zero", "signs": "agree"}, "in_rev-vdW-DF2": {"move_off_the_site_Å": 1.45, "height_over_the_clean_face's_outermost_atoms_Å": -2.71, "nearest_neighbours_Å": {"Pt": [1.99, 2.0, 2.0]}, "bader_charge_e": -0.66, "largest_move_of_a_film_atom_Å": 0.26, "it_and_its_neighbours_Å": "O 0.00 0.00 -2.71; Pt -0.40 1.87 -2.19; Pt 0.11 0.16 -4.70; Pt 1.92 -0.15 -2.16"}}, {"site_under_the_outermost_atoms_Å": 4.6, "the_guest_lies": "beside or over the vacancy, rather than in it", "formation_energy_eV": {"rev-vdW-DF2": 3.47, "RPBE": 3.6, "BEEF-vdW": 3.45, "r²SCAN+rVV10": 3.35, "range": "0.25 eV, 7% of their mean size", "signs": "agree"}, "in_rev-vdW-DF2": {"move_off_the_site_Å": 1.3, "height_over_the_clean_face's_outermost_atoms_Å": -4.1, "nearest_neighbours_Å": {"Pt": [2.0, 2.0, 2.01]}, "bader_charge_e": -0.67, "largest_move_of_a_film_atom_Å": 0.27, "it_and_its_neighbours_Å": "O 0.00 0.00 -4.10; Pt -0.14 -0.17 -2.11; Pt 0.36 -1.89 -4.65; Pt -1.93 0.10 -4.66"}}], "doubts": ["Some of these results are doubtful; see the notes after them."], "notes_on_the_results": {"doubts": ["The state at 0.0 Å isn't the lowest that was found. A structure with the guest over 2.4 Å from the site lies 0.12 eV lower, in rev-vdW-DF2 on the structures' mesh, and such structures weren't sought for themselves.", "The state at 2.3 Å isn't the lowest that was found. A structure with the guest over 2.4 Å from the site lies 1.33 eV lower, in rev-vdW-DF2 on the structures' mesh, and such structures weren't sought for themselves."]}, "run_times": ["rev-vdW-DF2 single points on a crystal at several volumes in VASP (1 atoms): 353 s on 16 vCPUs (Intel Xeon).", "RPBE single points on a crystal at several volumes in VASP (1 atoms): 21 s on 16 vCPUs (AMD EPYC).", "BEEF-vdW single points on a crystal at several volumes in VASP (1 atoms): 467 s on 16 vCPUs (AMD EPYC).", "r²SCAN+rVV10 single points on a crystal at several volumes in VASP (1 atoms): 132 s on 16 vCPUs (AMD EPYC).", "a search with the learned potential PET-MAD, 4 runs (42 atoms): 36 to 62 s each on 16 vCPUs (AMD EPYC, Intel Xeon).", "rev-vdW-DF2 relaxation of a slab in VASP, with the learned potential PET-MAD choosing the steps, 9 runs (42 atoms): 239 to 646 s each on 16 vCPUs (AMD EPYC, Intel Xeon).", "rev-vdW-DF2 single point on a slab in VASP, with Bader's charges by critic2, 6 runs (42 atoms): 359 to 472 s each on 16 vCPUs (AMD EPYC, Intel Xeon).", "RPBE, BEEF-vdW and r²SCAN+rVV10 single points on a slab in VASP, 4 runs (42 atoms): 1,999 to 2,593 s each on 16 vCPUs (AMD EPYC, Intel Xeon).", "rev-vdW-DF2 test for spin in VASP, 4 runs (42 atoms): 726 to 1,209 s each on 16 vCPUs (AMD EPYC, Intel Xeon).", "rev-vdW-DF2 relaxation of a molecule, and its single points in four functionals, in VASP, 2 runs (2 to 3 atoms): 132 to 209 s each on 16 vCPUs (AMD EPYC)."]}